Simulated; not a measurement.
{"formula": "ZnSnO3", "space_group": "R-3", "property": "point defect", "of": {"defect": "Sb on Sn's site"}, "method": {"name": "r²SCAN supercell at one k-point, searched from several starting structures in PBEsol, relaxed in VASP, given its energies by single points in our DFT code, corrected for its size, and set against HSE06's band edges", "program": "VASP 6.6.1 for the supercells' structures, with our DFT code for their energies, our DFT code for the band edges and the permittivity, and pydefect 0.10.1 for the correction", "known_error": "Twenty donors' levels were 0.15 eV from measured ones on average, but the seven deeper than 0.1 eV were 0.4 off and the worst 1.4; formation energies were 0.5 eV off for Schottky and Frenkel pairs, nearly all in halides, and a like calculation of neutral oxygen vacancies was 0.8 eV off. All those tests but the oxygen vacancies' had VASP's energies for the supercells, and not our DFT code's. The cells weren't relaxed again in our DFT code, which would usually change the energies only slightly."}, "notes": ["Charges from +1 to −1 were calculated, in a supercell of 80 atoms whose images lie 10.6 Å apart. There, at one mean-value k-point, away from Γ, VASP relaxed eleven defect structures with PBEsol, and then, with r²SCAN, the best at each charge that the defect held. A relaxation stops, often at its first step in the second functional, once it is predicted to gain under 4 meV more in the first or 8 meV in the second, and that gain is counted. One that runs out of steps may have up to 50 meV left. The size correction (after Kumagai and Oba) uses a static permittivity of 11.8 to 17.7 by axis.", "The remaining notes are on the crystal's structure and ground state.", "A real form can lie above another if it is made at high pressure or temperature. DFT can also misrank two forms, as r²SCAN puts rutile above anatase, and hcp Co above bcc.", "The gap of an oxide of Zn, Cd, In or tetravalent Sn in r²SCAN is often half the real one."], "caution": "Some of these results are doubtful; see the notes after them.", "values": {"host_band_gap_eV": 3.35, "stable_charges": [1, 0], "transition_levels": [{"charges": "+1/0", "above_valence_band_eV": 3.34, "below_conduction_band_eV": 0.02, "kind": "shallow donor"}], "formation_energy_with_fermi_level_at_valence_band_top_eV": {"+1": -3.05, "0": 0.29}, "formation_energy_with_fermi_level_in_mid_gap_eV": -1.37, "growth_for_these_energies": {"favours_the_defect": "most", "chemical_potentials_from_elements_at_0_K_eV": {"Sb": -0.35, "Sn": -1.36}, "in_equilibrium_with": ["the phases into which the crystal would decompose, in its place", "solid SnO₂ from the Materials Project", "solid ZnO from the Materials Project", "solid Zn₇Sb₂O₁₂", "solid ZnSb₂O₄ from the Materials Project"]}}, "structure": {"cell": {"a": 5.3, "c": 14.058}, "sites": [["Zn", "6c", 0, 0, 0.1351], ["Sn", "6c", 0, 0, 0.3503], ["O", "18f", 0.0074, 0.3061, 0.2519]], "relaxed_in": "r²SCAN", "starting_structure": "a calculated one from the Materials Project"}, "ground_state": {"method": "r²SCAN", "program": "our DFT code", "energy_above_hull_meV_per_atom": 55, "magnetic_order": "none"}, "notes_on_the_results": {"notes": ["Aligned by the mean electrostatic potential, HSE06's valence-band top lies 0.91 eV below r²SCAN's, and its conduction-band bottom 0.24 eV above r²SCAN's, whose gap is 2.21 eV with the supercell's settings. These values leave out spin–orbit coupling, which hardly changes the ground state's gap. Unless it is said below, a deep level stays put while those edges move, so its depth changes by that edge's shift.", "The formation energies and levels are from single points in our DFT code with r²SCAN, at the same k-point, on the structures that VASP relaxed: the perfect cell's and the defect's at charges of +1 and −1. The elements' energies are our DFT code's too, as the chemical potentials are. The structures, the spins, the orbitals that decide which states count and the band masses are VASP's. So are r²SCAN's own gap and band edges above.", "The level (+1/0) is shallow: no deeper state of its electron was found by a search that began in PBEsol, and a hydrogen-like model with a calculated band mass of 0.23 free-electron masses binds it by roughly 0.017 eV.", "At a charge of +1, it has 6 O at 1.97 to 2.03 Å, where Sn had 6 O at 2.04 to 2.12 Å.", "These energies put the crystal 55 meV per atom above its competing phases of other formulas, so it is taken as level with them, which narrows the chemical potentials' range or fixes them.", "With the Fermi level at the valence-band top, the formation energy is 5.00 eV at a charge of −1. By these runs that charge is never stable, and in a larger cell the defect may not keep it.", "O₂ is taken as no richer than at 1000 K and 1 bar, and all else is at 0 K. With the Fermi level less than 3.05 eV above the valence-band top its energy is below zero, so it would form until it had pushed the Fermi level back. No growth is in equilibrium with so unstable a crystal. Its own atoms' chemical potentials are on average 0.06 eV higher than those that are used, and one element's may be many times that, which would shift the formation energies, but not the levels.", "Only the nearest neighbours are listed, so longer bonds may be left out. HSE06 often makes so wide a gap too narrow, by a few tenths of an eV or, in the widest, by over 2 eV, so levels may lie further from one edge or both than is given, and one just inside the true gap may be missed. The edges' error also passes into the formation energies of charged states, and of those with a shallow or localised carrier.", "The remaining notes are on the crystal's structure and ground state.", "Another structure of this formula, one from the Materials Project in space group R3c, lies 23 meV per atom below the crystal."]}, "run_times": {"this_property": ["Our DFT code, r²SCAN single point, 4 runs: from 5 s (10 atoms, 98 k-points) to 23 s (80 atoms, 1 k-point) on 4 vCPUs, summing to 62 s.", "Our DFT code, HSE06 single point with band energies (10 atoms, 98 k-points, bands at 1 k-point): 27 s on 16 vCPUs (AMD EPYC).", "Our DFT code, r²SCAN single point with band energies (10 atoms, 196 k-points, bands at 4 k-points): 8 s on 4 vCPUs (AMD EPYC).", "Our DFT code, r²SCAN DFPT Γ-point phonons, permittivity and Born charges with their ground state (10 atoms, 5×5×5 k-mesh, further k-points of its own for the field's response): 19 s on 16 vCPUs (AMD EPYC).", "pydefect, finite-size charge corrections, 13 runs: 2 to 4 s each on 4 vCPUs, summing to 31 s.", "Its runs, timed or not, include those on the perfect crystal, and any on an element, but not those behind its hull of competing phases."]}}